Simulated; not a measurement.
{"formula": "Mg5Pt2AgIn2", "space_group": "P4/mbm", "property": "Bader charges", "method": {"name": "r²SCAN, with Bader's analysis of the density", "program": "our DFT code", "known_error": "In our tests on over 100 crystals, our DFT code's and VASP's mean charges of an element differed by 0.01 e in the median, and by about 0.3 e at most, in perchlorates, where our DFT code's match a calculation with all the electrons."}, "notes": ["Sites are numbered by element in the order of the structure's list, and are given only where an element's atoms differ by 0.05 e or more.", "A Bader charge is not an oxidation state: in a salt it's usually smaller, and in an alloy it also counts how the atoms share the space.", "Our own script averages the atoms' charges, and gives any maximum of the density on a bond between two like atoms of a non-metal or metalloid to those atoms.", "Electrons between the atoms, as in an electride, count as an atom's unless the density has a maximum there.", "The values leave out spin–orbit coupling."], "structure": {"cell": {"a": 9.868, "c": 4.026}, "sites": [["Mg", "2c", 0, 0.5, 0.5], ["Mg", "8j", 0.0782, 0.2028, 0.5], ["Pt", "4g", 0.3707, 0.8707, 0], ["Ag", "2a", 0, 0, 0], ["In", "4g", 0.1671, 0.6671, 0]], "relaxed_in": "r²SCAN", "starting_structure": "a calculated one from the Alexandria database"}, "values": {"mean_charges_e": {"Mg": 1.5, "Pt": -2.59, "Ag": -1.83, "In": -0.26}, "charges_of_unlike_sites_e": {"Mg1": 1.58, "Mg2": 1.48}, "mean_basin_volumes_Å3": {"Mg": 6.9, "Pt": 34.2, "Ag": 36.6, "In": 28.2}}, "ground_state": {"method": "r²SCAN", "program": "our DFT code", "energy_above_hull_meV_per_atom": 133, "magnetic_order": "none"}, "run_times": {"this_property": ["Our DFT code, r²SCAN single point with Bader charges (20 atoms, 216 k-points): 10 s on 16 vCPUs (AMD EPYC)."]}}